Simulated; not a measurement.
{"formula": "CdSe", "space_group": "F-43m", "property": "point defect", "of": {"defect": "Se vacancy"}, "method": {"name": "r²SCAN+rVV10 supercell at one k-point, searched from several starting structures in PBEsol, corrected for its size, and set against HSE06's band edges", "program": "VASP 6.6.1, with our DFT code for the band edges and the permittivity, and pydefect 0.10.1 for the correction", "known_error": "Seven anion vacancies' levels were 0.6 eV from measured ones on average; formation energies were 0.5 eV off for Schottky and Frenkel pairs, nearly all in halides, and a like calculation of neutral oxygen vacancies was 0.8 eV off."}, "notes": ["Charges from +2 to −2 were calculated, in a supercell of 54 atoms whose images lie 12.9 Å apart. There, at one mean-value k-point, away from Γ, VASP relaxed 13 defect structures with PBEsol, and then, with r²SCAN+rVV10, the best at each charge that the defect held. A relaxation stops, often at its first step in the second functional, once it is predicted to gain under 4 meV more in the first or 8 meV in the second, and that gain is counted. One that runs out of steps may have up to 50 meV left. The size correction (after Kumagai and Oba) uses a static permittivity of 9.9."], "caution": "The crystal's structure or ground state is in some doubt; see the notes after the results.", "structure": {"cell": {"a": 6.101}, "sites": [["Cd", "4a", 0, 0, 0], ["Se", "4c", 0.25, 0.25, 0.25]], "relaxed_in": "r²SCAN+rVV10", "starting_structure": "a calculated one from the Materials Project"}, "values": {"host_band_gap_eV": 1.52, "stable_charges": [2, 0], "transition_levels": [{"charges": "+2/0", "above_valence_band_eV": 1.02, "below_conduction_band_eV": 0.5}], "formation_energy_with_fermi_level_at_valence_band_top_eV": {"+2": -0.34, "+1": 1.1, "0": 1.72, "-1": 3.58, "-2": 5.65}, "formation_energy_with_fermi_level_in_mid_gap_eV": 1.19, "growth_for_these_energies": {"favours_the_defect": "most", "chemical_potentials_from_elements_at_0_K_eV": {"Se": -1.45}, "in_equilibrium_with": ["elemental Cd"]}, "opposite_growth": {"chemical_potentials_from_elements_at_0_K_eV": {"Se": 0.0}, "in_equilibrium_with": ["elemental Se"], "adds_to_formation_energy_eV": 1.45}, "capture_of_a_carrier": {"charge_before": 1, "captures": "electron", "zero_phonon_line_eV": 0.9, "relaxation_energy_eV": 0.93, "mean_phonon_energy_meV": 8, "huang_rhys_factor": 122.2, "classical_barrier_to_nonradiative_capture_eV": 0.0, "emission_peak_if_radiative_eV": null, "emission_width_at_300_K_eV": null}}, "ground_state": {"method": "r²SCAN+rVV10", "program": "our DFT code", "energy_above_hull_meV_per_atom": 0, "magnetic_order": "none"}, "notes_on_the_results": {"notes": ["Aligned by the mean electrostatic potential, HSE06's valence-band top lies 0.27 eV below r²SCAN+rVV10's, and its conduction-band bottom 0.25 eV above r²SCAN+rVV10's, whose gap is 1.01 eV with the supercell's settings. Unless it is said below, a deep level stays put while those edges move, so its depth changes by that edge's shift.", "The level (+2/0) takes more than one electron at once (negative U), and there the charge +1 lies 0.41 eV higher. No negative state was found to be stable in the gap (though the crossing (0/−1) lies only 0.34 eV inside the conduction band).", "At a charge of +2, its 4 nearest Cd (at first 2.64 Å away) move about 0.6 Å outwards. At a charge of 0, its 4 nearest Cd (at first 2.64 Å away) move by up to 0.2 Å outwards and 0.8 Å inwards.", "At a charge of +1 the defect can capture an electron from the conduction-band bottom, which frees 0.90 eV. The atoms then move, by 18.7 amu^½ Å in mass-weighted distance, and give 0.93 eV to phonons, which is more than that, so it gives off no light. Of that relaxation, 0.08 eV is the correction for the cell's size, mostly for the ions' polarisation beyond it. The motion and its forces are only those within the cell. By the forces that set off that motion, the phonons' mean energy is 8 meV, and so the Huang–Rhys factor is 122. The two states' parabolas cross 0.00 eV up, which is the classical barrier to capture without light. Any error in HSE06's gap passes into these energies. This capture is at the level (+1/0), 0.62 eV above the valence-band top and 0.90 eV below the conduction-band bottom. That isn't among the levels above, since the state at a charge of +1 misses being stable by 0.41 eV where it comes nearest. In that state, with one unpaired electron and 32% of the atoms' spin on two Cd, its 4 nearest Cd (at first 2.64 Å away) move by up to 0.3 Å outwards and 0.1 Å inwards. Stiff modes rule the phonons' mean energy, so the Huang–Rhys factor is a lower bound. In our tests in GaN, this method's emission peaks were 0.15 to 0.9 eV too low.", "With the Fermi level less than 0.17 eV above the valence-band top its energy is below zero, so it would form until it had pushed the Fermi level back.", "The remaining notes are on the crystal's structure and ground state.", "At its size, the gap in r²SCAN+rVV10 is typically 20 to 40% too narrow, by our tests, and can be under half the real one."]}, "run_times": {"this_property": ["Our DFT code, r²SCAN single point, 2 runs (2 atoms): 3 s (6×6×6 k-mesh) and 4 s (9×9×9 k-mesh) on 4 vCPUs (Intel Xeon).", "Our DFT code, r²SCAN single point with band energies, 3 runs (2 atoms): from 3 s (6×6×6 k-mesh, bands at 2 k-points) to 4 s (7×7×7 k-mesh, bands at 4 k-points) on 4 vCPUs, summing to 11 s.", "Our DFT code, HSE06 single point with band energies (2 atoms, 7×7×7 k-mesh, bands at 1 k-point): 12 s on 16 vCPUs (AMD EPYC).", "Our DFT code, r²SCAN DFPT Γ-point phonons, permittivity and Born charges with their ground state (2 atoms, 7×7×7 k-mesh, 10×10×10 k-mesh for the density and further k-points of its own for the field's response): 19 s on 4 vCPUs (AMD EPYC).", "pydefect, finite-size charge corrections, 15 runs: 1 to 4 s each on 4 vCPUs, summing to 34 s.", "Its runs, timed or not, include those on the perfect crystal, and any on an element, but not those behind its hull of competing phases."]}}